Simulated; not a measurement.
{"subject": "A step of wet etching: the Al–Sb bond of Al(OH)₂(H₂O)–SbH₂, attacked in water by HCl, with 3 further water molecules", "context": "The cluster is a free molecule that stands for one site of AlSb, with no lattice to hold it. A metal starts with at most four neighbours here, fewer than it has in many solids, and so may react far more easily than its film. Its levels include its uptake of water, which is taken to be fast, so they aren't like for like with a nonmetal's. It can take up only the case's own few waters, which it shares with any second metal, so it may still have too few. The etchant is met in hydrochloric acid and the SC-2 clean. Clusters and etchants are crossed systematically, so this needn't be a workable etch, and one step's rate isn't a film's etch rate.", "cluster_smiles": "[OH][Al:1]([OH])(<-[OH2])[SbH2:2]", "etchant_smiles": "[ClH:3]", "numbered_atoms": "1 is the centre, 2 leaves it, and 3 or an atom like it attacks. Protons on N, O, S and halogens are free to move, so the names are of the starting forms.", "total_charge": 0, "method": {"search": "A learned potential (OrbMol-v2), with a correction for the solvent that we fitted to DFT, searched at random for the complexes, intermediates and saddles, with protons passing directly or by way of the other molecules. It kept only paths on which the named etchant breaks the named bond, though a water may bind the centre too, and which leave the cluster's other bonds whole. So an attack by another of the molecules, on another bond or on a capping group may be faster. Most of that search ran on a quicker network that we taught to copy the potential, which then refined the lowest. A second search tried more of the waters on each metal, and other ways of sharing them and their protons, at the minima and saddles of the likelier paths, and a third did so again at those that then seemed to decide the barrier. DFT converged those that seemed clearly lower, and ωB97M-V chose among them. B3LYP-D4 binds each of a metal's ligands about 10 kJ/mol more weakly than ωB97M-V. That, and its liking for H₃O⁺, were then allowed for in choosing those forms, the paths and the side wells. All structures are closed shells, so no path by way of radicals, or of the solid's own electrons and holes, was searched.", "structures_and_vibrations": "B3LYP-D4 in PySCF, in a C-PCM continuum of water with SMD's radii (but at least 2 Å for metals), then converged the lowest candidates, followed each saddle downhill to both its ends by relaxations in short steps, and gave the vibrations, by differences of its forces. Its basis is def2-SVP on H to F, and def2-TZVP on heavier atoms without the main groups' f functions, with diffuse functions on N, chalcogens and halogens. Every structure, vibration and energy here is from DFT or beyond. ", "energies": "Final energies are single points by PySCF, in the def2-TZVPD basis with density fitting, in SMD's continuum of water at 25 °C, with SMD18's radii for Br and I and at least 2 Å for each metal. Elements past Kr have def2's scalar-relativistic core potentials, and there is no other relativity, no spin–orbit coupling and no counterpoise correction. The second continuum is C-PCM, with 1.2 times the van der Waals radii (1.32 Å for H, and at least 2.4 Å for metals) and no surface tensions. The values in a vacuum are on the same structures. There most ions with two or more negative charges don't bind their last electrons, which only the basis holds in. CCSD(T) is a composite estimate of its basis limit in a vacuum, with ωB97M-V's solvation energy added: Hartree–Fock in quadruple zeta, MP2's correlation extrapolated from triple and quadruple zeta (both by PySCF), and Psi4's DLPNO-CCSD(T) less its local MP2 in triple zeta, with its normal cut-offs, but for a tight one on pairs and looser ones on triples. The bases are jun-cc-pV(n+d)Z for H, B to F and Al to Cl, cc-pwCVnZ for the d block, and aug-cc-pwCVnZ less its highest diffuse shell for the heavier p block, with core potentials from Cu on. The d block's outer cores and the heavier p block's d shells are correlated, and other cores are frozen. On 14 small reactions of ours, the local approximation was 0.014 eV (0.6% of their mean size) from canonical CCSD(T) on average, and at most 0.04 eV (3%), and bound every complex a little too weakly.", "charges_and_bond_orders": "Charges, Wiberg's bond orders (both in intrinsic atomic orbitals) and frontier levels are ωB97M-V's in SMD. Atoms are numbered by their lines in that point's own structure, and angles are in degrees.", "free_energies": "A free energy adds to each method's energy the zero-point and thermal terms of a rigid rotor and harmonic oscillator, with Grimme's free-rotor entropy for soft modes, at 1 mol/L. Each state is the lowest arrangement that was found for it, with no symmetry number or entropy of conformers, so values are for one bond. Changes of conformer and of hydrogen bonds, the moves of protons away from an intermediate's centre or within the reactants' and products' complexes, and a metal's uptake of water are all taken to be fast.", "barriers_and_rates": "The barrier is the largest rise in free energy along the path, from the separate reactants, their complex, or any intermediate that is reached before that rise's top. B3LYP-D4, with estimated thermal terms, judges which minima off the path are so reached. But where such a minimum seemed deep enough to raise the barrier, and its way in lay within about 30 kJ/mol of that top, ωB97M-V at 25 °C settles it for all methods. Every method's barrier is along the path that is lowest by ωB97M-V, which needn't be its own lowest. Rates are Eyring's, with no tunnelling or recrossing. The continuum is that of pure water at 25 °C at every temperature, which is a rough stand-in for a hot or concentrated bath, and its own entropy is counted in the energy. Bringing molecules together costs a gas's entropy here, so a barrier from the separate reactants probably grows too fast with temperature, by roughly 15 kJ/mol in 100 K, and these rates give no reliable activation energy."}, "known_errors": "These calculations missed their check against measurements, in every method. On 31 measured rates of molecules in water, ωB97M-V's barriers are 13 kJ/mol (17%) off on average, which is over a hundredfold in rate. It orders 49 of 53 clearly different pairs of molecules' rates rightly, but its differences are about as far off as the measured ones are large. Against 19 etch rates of Si, Ge and their compounds, each taken as one site's barrier, it's 27 kJ/mol (30%) off, and orders only 16 of 21 clear pairs rightly, so it doesn't predict selectivities. Its 22 activation energies are 30 kJ/mol (51%) too low on average. No molecule tested an oxidation, fluoride's attack on Si, or any bond of Si or Ge but Si–O, and nothing tested HfO₂, ZrO₂, a low-k film or any III–V compound but AlN. For metals, ωB97M-V's barriers are 15 kJ/mol (29%) too low on average for eight exchanges on dissolved Al and Ga. Against nine etch rates of metals' oxides they are 44 (54%) too low, and order only 8 of 14 clear pairs rightly. In our own tests, three new searches in place of the one, with an earlier and less thorough way of following them up, moved 102 barriers by 4 kJ/mol (6%) on average, 13 of them by over 10, and by at most 26. Converging and vibrating the structures again in a triple-zeta basis on every atom moved 21 smaller cases' barriers by 1.2 kJ/mol (1.4%) on average, and by at most 4. The forces leave out the grid's response. Adding it, on a finer grid, moved 34 structures' free energies by 0.3 kJ/mol on average (0.4% of a typical barrier), and by at most 3.", "separate_reactants": {"about": "The zero of every level is the cluster alone at 1 mol/L, and the etchant together with its waters at 1 mol/L, each in the continuum. That leaves out the coming together of Cl⁻ and H₃O⁺ from a dilute bath, whose free energy is +22 kJ/mol by ωB97M-V at 1 mol/L, from three waters round each. Its metal has taken up no more water there, so the other levels include any that it then binds.", "cluster": {"centre": "Al2", "centre's_charge": 1.28, "centre's_neighbours": [{"atoms": "Al2–Sb5", "group": "SbH₂, which leaves", "length_ang": 2.67, "bond_order": 0.86, "charge": -0.09}, {"atoms": "Al2–O1", "group": "OH", "length_ang": 1.747, "bond_order": 0.64, "charge": -0.99, "hydrogen_bonds_accepted": 0, "angle_from_the_leaving_atom": 115}, {"atoms": "Al2–O3", "group": "OH", "length_ang": 1.747, "bond_order": 0.65, "charge": -0.99, "hydrogen_bonds_accepted": 0, "angle_from_the_leaving_atom": 119}, {"atoms": "Al2–O4", "group": "OH₂", "length_ang": 1.916, "bond_order": 0.35, "charge": -0.7, "hydrogen_bonds_accepted": 0, "angle_from_the_leaving_atom": 108}], "highest_filled_eV": -8.032, "lowest_empty_eV": 0.6}, "etchant_with_its_waters": {"molecules": "Cl⁻ + H₃O⁺ + 2 H₂O", "highest_filled_eV": -9.665}}, "mechanism": "binding first: the metal takes a new group, beside its waters or in place of one, and the bond breaks afterwards", "lowest_path_found": [{"point": "the reactants' complex", "molecules": "AlSbH₁₁O₅⁺ + Cl⁻ + H₂O", "free_energy_at_25_C_kJ_per_mol": {"ωB97M-V": -35.9, "PBE0-D3(BJ)": -23.9, "r²SCAN-D4": -29.0, "LC-ωPBE-D3(BJ)": -31.6, "ωB97M-V in C-PCM": -42.5}, "energy_without_thermal_terms_by_ωB97M-V_kJ_per_mol": -102.0, "centre": "Al2", "centre's_charge": 1.23, "centre's_neighbours": [{"atoms": "Al2–Sb5", "group": "SbH₂, which leaves", "length_ang": 2.798, "bond_order": 0.72, "charge": -0.19}, {"atoms": "Al2–O1", "group": "OH₂", "length_ang": 1.971, "bond_order": 0.35, "charge": -0.72, "hydrogen_bonds_accepted": 0, "angle_from_the_leaving_atom": 93}, {"atoms": "Al2–O3", "group": "OH₂", "length_ang": 1.975, "bond_order": 0.33, "charge": -0.7, "hydrogen_bonds_accepted": 0, "angle_from_the_leaving_atom": 174}, {"atoms": "Al2–O4", "group": "OH", "length_ang": 1.794, "bond_order": 0.57, "charge": -1.01, "hydrogen_bonds_accepted": 0, "angle_from_the_leaving_atom": 98}, {"atoms": "Al2–O7", "group": "OH₂", "length_ang": 2.018, "bond_order": 0.3, "charge": -0.69, "hydrogen_bonds_accepted": 0, "angle_from_the_leaving_atom": 93}, {"atoms": "Al2–O9", "group": "OH₂", "length_ang": 1.997, "bond_order": 0.34, "charge": -0.7, "hydrogen_bonds_accepted": 0, "angle_from_the_leaving_atom": 90}]}, {"point": "saddle 1", "what": "Between the two ends of its descents, Al2–Cl6 forms.", "unstable_mode_per_cm": "64i", "that_mode_mostly_changes": ["Al2–Cl6"], "free_energy_at_25_C_kJ_per_mol": {"ωB97M-V": -7.6, "PBE0-D3(BJ)": -7.8, "r²SCAN-D4": -5.4, "LC-ωPBE-D3(BJ)": -5.7, "ωB97M-V in C-PCM": -21.9}, "energy_without_thermal_terms_by_ωB97M-V_kJ_per_mol": -72.3, "centre": "Al2", "centre's_charge": 1.17, "centre's_neighbours": [{"atoms": "Al2–Sb5", "group": "SbH₂, which leaves", "length_ang": 2.648, "bond_order": 0.93, "charge": -0.01}, {"atoms": "Al2–O1", "group": "OH₂", "length_ang": 1.866, "bond_order": 0.41, "charge": -0.75, "hydrogen_bonds_accepted": 0, "angle_from_the_leaving_atom": 117}, {"atoms": "Al2–O3", "group": "OH", "length_ang": 1.762, "bond_order": 0.6, "charge": -0.93, "hydrogen_bonds_accepted": 1, "angle_from_the_leaving_atom": 123}, {"atoms": "Al2–O4", "group": "OH₂", "length_ang": 1.86, "bond_order": 0.42, "charge": -0.73, "hydrogen_bonds_accepted": 0, "angle_from_the_leaving_atom": 106}, {"atoms": "Al2–Cl6", "group": "Cl", "length_ang": 3.011, "bond_order": 0.23, "charge": -0.76, "hydrogen_bonds_accepted": 1, "angle_from_the_leaving_atom": 84}], "other_imaginary_modes_counted_as_real_per_cm": ["34i"]}, {"point": "intermediate 1", "what": "an intermediate with the bond whole, and a new group other than water on the metal", "molecules": "AlSbH₅O₂Cl + 4 H₂O", "free_energy_at_25_C_kJ_per_mol": {"ωB97M-V": -25.9, "PBE0-D3(BJ)": -31.7, "r²SCAN-D4": -25.1, "LC-ωPBE-D3(BJ)": -30.5, "ωB97M-V in C-PCM": -37.2}, "energy_without_thermal_terms_by_ωB97M-V_kJ_per_mol": -82.2, "centre": "Al2", "centre's_charge": 1.09, "centre's_neighbours": [{"atoms": "Al2–Sb5", "group": "SbH₂, which leaves", "length_ang": 2.659, "bond_order": 0.91, "charge": -0.03}, {"atoms": "Al2–O1", "group": "OH₂", "length_ang": 1.827, "bond_order": 0.45, "charge": -0.77, "hydrogen_bonds_accepted": 0, "angle_from_the_leaving_atom": 112}, {"atoms": "Al2–O3", "group": "OH", "length_ang": 1.755, "bond_order": 0.61, "charge": -0.93, "hydrogen_bonds_accepted": 1, "angle_from_the_leaving_atom": 118}, {"atoms": "Al2–Cl6", "group": "Cl", "length_ang": 2.22, "bond_order": 0.71, "charge": -0.49, "hydrogen_bonds_accepted": 1, "angle_from_the_leaving_atom": 110}]}, {"point": "saddle 2", "what": "Between the two ends of its descents, Al2–Sb5 breaks.", "unstable_mode_per_cm": "102i", "that_mode_mostly_changes": ["Al2–Sb5"], "free_energy_at_25_C_kJ_per_mol": {"ωB97M-V": -1.9, "PBE0-D3(BJ)": 11.8, "r²SCAN-D4": 7.9, "LC-ωPBE-D3(BJ)": 5.9, "ωB97M-V in C-PCM": -11.5}, "energy_without_thermal_terms_by_ωB97M-V_kJ_per_mol": -68.9, "centre": "Al2", "centre's_charge": 1.27, "centre's_neighbours": [{"atoms": "Al2–Sb5", "group": "SbH₂, which leaves", "length_ang": 3.374, "bond_order": 0.3, "charge": -0.45}, {"atoms": "Al2–O1", "group": "OH", "length_ang": 1.781, "bond_order": 0.56, "charge": -0.95, "hydrogen_bonds_accepted": 1, "angle_from_the_leaving_atom": 81}, {"atoms": "Al2–O3", "group": "OH₂", "length_ang": 1.915, "bond_order": 0.38, "charge": -0.72, "hydrogen_bonds_accepted": 0, "angle_from_the_leaving_atom": 89}, {"atoms": "Al2–O4", "group": "OH₂", "length_ang": 1.979, "bond_order": 0.33, "charge": -0.69, "hydrogen_bonds_accepted": 0, "angle_from_the_leaving_atom": 79}, {"atoms": "Al2–Cl6", "group": "Cl", "length_ang": 2.23, "bond_order": 0.71, "charge": -0.53, "hydrogen_bonds_accepted": 0, "angle_from_the_leaving_atom": 170}, {"atoms": "Al2–O8", "group": "OH₂", "length_ang": 1.953, "bond_order": 0.35, "charge": -0.71, "hydrogen_bonds_accepted": 0, "angle_from_the_leaving_atom": 78}]}, {"point": "intermediate 2", "what": "an intermediate with the bond broken, and a new group other than water on the metal", "molecules": "AlH₉O₅Cl⁺ + SbH₂⁻ + H₂O", "free_energy_at_25_C_kJ_per_mol": {"ωB97M-V": -30.6, "PBE0-D3(BJ)": -14.8, "r²SCAN-D4": -25.5, "LC-ωPBE-D3(BJ)": -19.9, "ωB97M-V in C-PCM": -38.6}, "energy_without_thermal_terms_by_ωB97M-V_kJ_per_mol": -104.4, "centre": "Al2", "centre's_charge": 1.35, "centre's_neighbours": [{"atoms": "Al2–Sb5", "group": "SbH₂, which leaves", "length_ang": 4.501, "bond_order": 0, "charge": -0.47}, {"atoms": "Al2–O1", "group": "OH", "length_ang": 1.794, "bond_order": 0.54, "charge": -0.95, "hydrogen_bonds_accepted": 1, "angle_from_the_leaving_atom": 130}, {"atoms": "Al2–O3", "group": "OH₂", "length_ang": 1.96, "bond_order": 0.34, "charge": -0.72, "hydrogen_bonds_accepted": 0, "angle_from_the_leaving_atom": 56}, {"atoms": "Al2–O4", "group": "OH₂", "length_ang": 1.941, "bond_order": 0.36, "charge": -0.71, "hydrogen_bonds_accepted": 0, "angle_from_the_leaving_atom": 47}, {"atoms": "Al2–Cl6", "group": "Cl", "length_ang": 2.313, "bond_order": 0.64, "charge": -0.57, "hydrogen_bonds_accepted": 0, "angle_from_the_leaving_atom": 120}, {"atoms": "Al2–O7", "group": "OH₂", "length_ang": 1.989, "bond_order": 0.31, "charge": -0.69, "hydrogen_bonds_accepted": 0, "angle_from_the_leaving_atom": 117}, {"atoms": "Al2–O9", "group": "OH₂", "length_ang": 1.978, "bond_order": 0.33, "charge": -0.69, "hydrogen_bonds_accepted": 0, "angle_from_the_leaving_atom": 56}]}, {"point": "saddle 3", "what": "Between the two ends of its descents, H13 moves from O4 to Sb5.", "unstable_mode_per_cm": "1255i", "that_mode_mostly_changes": ["O4–H13", "Sb5–H13"], "free_energy_at_25_C_kJ_per_mol": {"ωB97M-V": -19.0, "PBE0-D3(BJ)": -7.0, "r²SCAN-D4": -25.3, "LC-ωPBE-D3(BJ)": -11.1, "ωB97M-V in C-PCM": -30.9}, "energy_without_thermal_terms_by_ωB97M-V_kJ_per_mol": -77.8, "centre": "Al2", "centre's_charge": 1.34, "centre's_neighbours": [{"atoms": "Al2–Sb5", "group": "SbH₃, which leaves", "length_ang": 4.42, "bond_order": 0, "charge": -0.14}, {"atoms": "Al2–O1", "group": "OH", "length_ang": 1.805, "bond_order": 0.53, "charge": -0.95, "hydrogen_bonds_accepted": 1, "angle_from_the_leaving_atom": 135}, {"atoms": "Al2–O3", "group": "OH₂", "length_ang": 1.982, "bond_order": 0.33, "charge": -0.71, "hydrogen_bonds_accepted": 0, "angle_from_the_leaving_atom": 60}, {"atoms": "Al2–O4", "group": "OH", "length_ang": 1.857, "bond_order": 0.44, "charge": -0.83, "hydrogen_bonds_accepted": 1, "angle_from_the_leaving_atom": 42}, {"atoms": "Al2–Cl6", "group": "Cl", "length_ang": 2.341, "bond_order": 0.61, "charge": -0.59, "hydrogen_bonds_accepted": 0, "angle_from_the_leaving_atom": 119}, {"atoms": "Al2–O7", "group": "OH₂", "length_ang": 2.005, "bond_order": 0.3, "charge": -0.69, "hydrogen_bonds_accepted": 0, "angle_from_the_leaving_atom": 116}, {"atoms": "Al2–O9", "group": "OH₂", "length_ang": 2.0, "bond_order": 0.32, "charge": -0.69, "hydrogen_bonds_accepted": 0, "angle_from_the_leaving_atom": 60}], "other_changing_bonds": [{"atoms": "O4–H13", "length_ang": 1.306, "bond_order": 0.34}, {"atoms": "Sb5–H13", "length_ang": 1.974, "bond_order": 0.6}]}, {"point": "the products' complex", "molecules": "AlH₄O₃Cl + SbH₃ + 3 H₂O", "free_energy_at_25_C_kJ_per_mol": {"ωB97M-V": -96.4, "PBE0-D3(BJ)": -87.5, "r²SCAN-D4": -95.1, "LC-ωPBE-D3(BJ)": -94.8, "ωB97M-V in C-PCM": -95.2}, "energy_without_thermal_terms_by_ωB97M-V_kJ_per_mol": -141.5, "centre": "Al2", "centre's_charge": 1.4, "centre's_neighbours": [{"atoms": "Al2–Sb5", "group": "SbH₃, which leaves", "length_ang": 4.105, "bond_order": 0.03, "charge": 0.35}, {"atoms": "Al2–O1", "group": "OH", "length_ang": 1.747, "bond_order": 0.6, "charge": -0.94, "hydrogen_bonds_accepted": 1}, {"atoms": "Al2–O3", "group": "OH", "length_ang": 1.741, "bond_order": 0.62, "charge": -0.94, "hydrogen_bonds_accepted": 1}, {"atoms": "Al2–O4", "group": "OH₂", "length_ang": 1.839, "bond_order": 0.42, "charge": -0.75, "hydrogen_bonds_accepted": 0}, {"atoms": "Al2–Cl6", "group": "Cl", "length_ang": 2.169, "bond_order": 0.8, "charge": -0.47, "hydrogen_bonds_accepted": 0}], "imaginary_modes_counted_as_real_per_cm": ["14i", "9i"]}], "barrier": {"at_25_C_kJ_per_mol": {"ωB97M-V": 34.0, "PBE0-D3(BJ)": 43.5, "r²SCAN-D4": 36.9, "LC-ωPBE-D3(BJ)": 37.5, "ωB97M-V in C-PCM": 31.0}, "range_over_the_methods_kJ_per_mol": 12.5, "that_range_as_percent_of_ωB97M-V's_barrier": 37, "by_ωB97M-V_it_runs": "from the reactants' complex to saddle 2", "its_parts_by_ωB97M-V_kJ_per_mol": {"energy_in_a_vacuum": 43.0, "the_continuum": -9.9, "zero_point_energy": -1.3, "thermal_enthalpy": -1.5, "minus_T_times_entropy": 3.7}, "the_same_rise_by_the_structures'_B3LYP-D4_kJ_per_mol": 37.9}, "rates": [{"celsius": 25, "barrier_by_ωB97M-V_kJ_per_mol": 34.0, "log10_of_the_rate_per_second_with_1_mol_per_L_of_etchant_with_its_parts_together": {"ωB97M-V": 6.8, "PBE0-D3(BJ)": 5.2, "r²SCAN-D4": 6.3, "LC-ωPBE-D3(BJ)": 6.2, "ωB97M-V in C-PCM": 7.4}}, {"celsius": 80, "barrier_by_ωB97M-V_kJ_per_mol": 34.7, "log10_of_the_rate_per_second_with_1_mol_per_L_of_etchant_with_its_parts_together": {"ωB97M-V": 7.7, "PBE0-D3(BJ)": 6.3, "r²SCAN-D4": 7.3, "LC-ωPBE-D3(BJ)": 7.2, "ωB97M-V in C-PCM": 8.2}}], "net_reaction": {"about": "That bond's reaction with the neutral reagent, between separate molecules in the continuum with no explicit water, each at 1 mol/L but for water, which is pure. Against eight measured equilibria, ωB97M-V's net reactions are 28 kJ/mol (109%) too favourable for the four in which HF replaces a borate's OH, and 6 (47%) off on average for the rest.", "smiles": "Cl + [OH][Al]([OH])(<-[OH2])[SbH2] >> [OH][Al]([OH])(<-[OH2])[Cl] + [SbH3]", "free_energy_at_25_C_kJ_per_mol": {"ωB97M-V": -124.6, "PBE0-D3(BJ)": -113.9, "r²SCAN-D4": -124.9, "LC-ωPBE-D3(BJ)": -117.5, "CCSD(T)": -121.7, "ωB97M-V in C-PCM": -119.4}, "energy_without_thermal_terms_by_ωB97M-V_kJ_per_mol": -121.9}, "other_saddles_or_held_points": {"about": "These are the structures' own B3LYP-D4 energies, with no thermal terms, above the reactants' complex. None is on the paths above.", "list": [{"between": ["the products' complex", "an intermediate with the bond whole, and no new group other than water on the metal"], "is_a_saddle": true, "energy_kJ_per_mol": 21.8, "changing_bonds_ang": ["Al–Sb 2.79", "Al–Cl 3.08"]}, {"between": ["the reactants' complex", "an intermediate with the bond whole, and no new group other than water on the metal"], "is_a_saddle": true, "energy_kJ_per_mol": 57.6, "changing_bonds_ang": ["Sb–H 2.05", "Cl–H 1.51"]}, {"between": ["the reactants' complex", "intermediate 2"], "is_a_saddle": true, "energy_kJ_per_mol": 65.8, "changing_bonds_ang": ["Al–Sb 3.38"]}]}, "starts_in_the_search": 8851, "series": ["Al(OH)₂(H₂O) bound to an element of group V, in which what changes is the group that leaves", "M(OH)₂(H₂O)–SbH₂, in which what changes is the element M", "Al(OH)₂(H₂O)–SbH₂ with each etchant"], "structures_ang": {"the separate cluster": ["O 2.089 0.196 0.515", "Al 0.450 0.188 -0.092", "O 0.318 0.908 -1.678", "O -0.351 1.629 0.884", "Sb -0.935 -2.030 0.450", "H 2.297 -0.392 1.254", "H 0.260 0.312 -2.437", "H -1.242 1.931 0.632", "H -0.315 1.627 1.857", "H -0.281 -2.863 -0.909", "H -2.290 -1.507 -0.477"], "the reactants' complex": ["O -0.803 1.158 -0.581", "Al 0.521 0.404 0.671", "O -0.969 -0.648 1.427", "O 0.252 1.591 1.989", "Sb 2.662 1.684 -0.597", "Cl -1.633 -3.063 -0.341", "O 1.725 -0.700 1.856", "O -2.508 -0.433 -1.804", "O 0.764 -1.166 -0.539", "H -0.411 1.744 -1.249", "H -1.314 -1.450 0.952", "H 0.791 2.389 1.926", "H -2.353 -1.321 -1.404", "H 1.701 2.961 -1.255", "H 2.550 0.812 -2.085", "H 2.450 -1.184 1.427", "H -1.742 -0.131 1.709", "H 2.123 -0.196 2.585", "H -3.426 -0.212 -1.578", "H 0.053 -1.861 -0.605", "H -1.459 0.557 -1.057", "H 1.027 -0.933 -1.446"], "saddle 1": ["O 0.107 0.830 1.517", "Al 0.461 1.245 -0.267", "O 1.480 -0.004 -0.978", "O -1.194 0.722 -0.933", "Sb 0.721 3.813 -0.856", "Cl 2.940 1.702 1.381", "O -0.599 -1.609 1.916", "O 0.512 -2.431 -0.421", "O -1.819 -1.673 -1.532", "H 0.962 1.000 1.985", "H 2.396 0.063 -0.667", "H -1.782 1.363 -1.363", "H -1.482 -0.238 -1.181", "H 0.243 4.300 0.723", "H -0.899 3.977 -1.431", "H -0.196 -1.990 2.711", "H -0.182 -0.135 1.725", "H -0.165 -2.062 1.150", "H 0.979 -1.581 -0.664", "H 1.108 -3.162 -0.643", "H -1.022 -2.138 -1.169", "H -2.570 -1.990 -1.005"], "intermediate 1": ["O 0.392 -0.784 0.174", "Al -0.320 0.091 -1.264", "O 1.063 0.207 -2.337", "O 2.713 -0.069 1.055", "Sb -2.509 -1.104 -2.187", "Cl -0.839 2.118 -0.522", "O 3.403 1.046 -1.302", "O -1.246 -1.399 2.078", "O -2.719 0.889 1.907", "H 1.294 -0.503 0.562", "H 0.907 0.513 -3.242", "H 3.057 0.413 0.254", "H 2.643 0.603 1.752", "H -3.205 -1.177 -0.615", "H -1.826 -2.674 -1.999", "H -2.219 1.371 1.221", "H 2.545 0.792 -1.740", "H 3.411 2.015 -1.302", "H -1.810 -2.138 1.800", "H -0.229 -1.061 0.933", "H -2.666 1.454 2.694", "H -1.840 -0.605 2.080"], "saddle 2": ["O 1.790 -0.545 1.193", "Al 0.726 -0.771 -0.217", "O 1.006 1.067 -0.675", "O 0.100 -2.525 0.453", "Sb -1.594 0.177 2.042", "Cl 1.985 -1.670 -1.824", "O -0.803 1.576 -2.633", "O -0.905 -0.755 -1.291", "O 1.718 2.078 1.683", "H 1.827 -1.259 1.842", "H 0.410 1.504 -1.328", "H -0.535 -2.391 1.190", "H -0.343 -3.119 -0.179", "H -3.203 -0.243 1.550", "H -1.425 -1.374 2.806", "H -1.631 -0.627 -0.640", "H -1.569 2.166 -2.548", "H 1.189 1.673 0.096", "H -0.979 0.011 -1.923", "H -0.508 1.657 -3.554", "H 0.929 2.280 2.210", "H 1.814 1.089 1.746"], "intermediate 2": ["O -0.984 -1.171 -1.433", "Al -0.774 0.332 -0.476", "O 1.127 -0.085 -0.245", "O -0.354 1.938 0.531", "Sb 1.535 1.079 3.314", "Cl -2.956 1.074 -0.673", "O -0.221 1.354 -2.091", "O 1.253 -2.542 -1.269", "O -1.151 -0.550 1.253", "H -1.877 -1.378 -1.736", "H 1.512 0.025 0.652", "H -1.124 2.476 0.783", "H 0.207 1.822 1.377", "H 2.509 0.058 2.301", "H 0.466 -0.259 3.604", "H -0.158 2.322 -2.032", "H 1.379 -0.997 -0.568", "H -0.705 1.156 -2.910", "H -1.161 -1.522 1.212", "H 0.331 -2.221 -1.478", "H 1.709 -2.599 -2.123", "H -0.564 -0.310 2.008"], "saddle 3": ["O -0.942 -1.357 -1.325", "Al -0.662 0.303 -0.674", "O 1.195 -0.255 -0.264", "O -0.171 1.961 0.002", "Sb 1.413 1.936 2.871", "Cl -2.824 1.055 -1.165", "O 0.025 0.902 -2.460", "O 1.023 -2.914 -0.560", "O -1.205 -0.263 1.166", "H -1.840 -1.546 -1.624", "H 1.588 0.089 0.562", "H -0.900 2.596 0.079", "H 0.452 2.013 1.149", "H 2.470 0.693 2.291", "H 0.334 0.731 3.492", "H 0.025 1.857 -2.637", "H 1.325 -1.243 -0.260", "H -0.367 0.475 -3.239", "H -1.217 -1.225 1.307", "H 0.817 -3.392 0.257", "H 0.153 -2.536 -0.877", "H -0.691 0.119 1.907"], "the products' complex": ["O -0.512 -0.438 -1.544", "Al -0.333 -1.395 -0.093", "O -1.813 -1.489 0.819", "O 0.770 -0.531 1.098", "Sb 3.387 -0.459 -1.558", "Cl 0.597 -3.315 -0.482", "O -2.429 0.402 2.654", "O -0.206 1.673 1.743", "O -0.773 2.196 -0.868", "H 0.212 -0.462 -2.187", "H -2.582 -1.915 0.415", "H -1.679 2.479 -1.061", "H 1.700 -0.420 0.826", "H 4.142 -1.906 -2.090", "H 4.554 0.512 -2.364", "H -3.279 0.803 2.416", "H -2.281 -0.316 1.982", "H 2.348 -0.439 -2.927", "H -1.058 1.355 2.142", "H -0.456 1.990 0.835", "H -0.724 1.251 -1.170", "H 0.414 0.423 1.415"]}, "run_times": ["search by a learned potential (OrbMol-v2) plus a model of solvation, 7 runs (11 to 22 atoms): 68 to 1,951 s each on 16 vCPUs (AMD EPYC, Intel Xeon).", "convergence of saddles, with the descents to their ends, by B3LYP-D4 in C-PCM water, in PySCF, 8 runs (22 atoms): 445 to 1,194 s each on 8 vCPUs (AMD EPYC, Intel Xeon).", "relaxation of the lowest candidates by B3LYP-D4 in C-PCM water, in PySCF, 7 runs (22 atoms): 62 to 425 s each on 8 vCPUs (AMD EPYC, Intel Xeon).", "vibrations by B3LYP-D4 in C-PCM water, in PySCF, 10 runs (22 atoms): 426 to 765 s each on 16 vCPUs (AMD EPYC, Intel Xeon).", "def2-TZVPD single points in PySCF, in four functionals in SMD water, and in ωB97M-V also in C-PCM and a vacuum, 20 runs (2 to 22 atoms): 9 to 768 s each on 4 vCPUs (AMD EPYC, Intel Xeon).", "relaxation of the lowest candidates by B3LYP-D4 in C-PCM water, in PySCF, 5 runs (2 to 11 atoms): 12 to 324 s each on 4 vCPUs (AMD EPYC).", "vibrations by B3LYP-D4 in C-PCM water, in PySCF, 5 runs (2 to 11 atoms): 7 to 202 s each on 4 vCPUs (AMD EPYC).", "search by a learned potential (OrbMol-v2) plus a model of solvation, 3 runs (2 to 9 atoms): 9 to 286 s each on 4 vCPUs (AMD EPYC)."]}